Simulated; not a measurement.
{"formula": "Ag2Au4Zn9", "space_group": "P-3m1", "property": "orbital make-up of the electronic states", "method": {"name": "r²SCAN, with Löwdin's projections of the states", "program": "our DFT code", "known_error": "In our tests on 61 crystals, our DFT code and VASP agreed within 0.05 eV on a centre and 1 point on a share nine times in ten, but another choice of orbitals often changes a share by 10 to 60% of itself, and typically moves a centre by 0.1 eV, or by 0.3 for an early metal's d and 0.7 for a metal's p."}, "notes": ["Our DFT code projects the states on free atoms' orbitals, made orthogonal by Löwdin's method, and our own script averages over energy, so counts and shares are approximate.", "A shell's centre is the mean energy of the middle 80% of its filled states, over all its element's atoms, and its marks are the means around their 10% and 90% points. Its count includes its share of the bonds, so a formally empty shell has one too.", "In our tests against measurement (in arXiv:1505.05245 and arXiv:2007.11150), r²SCAN put the d states of Zn and Cd 1.6 to 3.2 eV too high.", "Energies are from the Fermi level, and states are counted down to −12 eV, or −17 for Zn 3d. A shell may have gaps between its marks, so its centre is a mean and needn't be a level. Weight in a distant band can pull a mark far out, and the centre too.", "Densities of states are of both spins, and are converged to about 5%, except beside narrow peaks and in dips. Those at the Fermi level are averaged over about 0.1 eV, so beside a steep edge they take in its tail.", "These states are calculated without spin–orbit coupling, which would split Au 5d."], "caution": "Some of these results are doubtful; see the notes after them.", "structure": {"cell": {"a": 4.412, "c": 13.962}, "sites": [["Ag", "2d", "1/3", "2/3", 0.2557], ["Au", "2d", "1/3", "2/3", 0.6332], ["Au", "2d", "1/3", "2/3", 0.8681], ["Zn", "1a", 0, 0, 0], ["Zn", "2c", 0, 0, 0.1858], ["Zn", "2c", 0, 0, 0.3752], ["Zn", "2d", "1/3", "2/3", 0.0611], ["Zn", "2d", "1/3", "2/3", 0.4488]], "relaxed_in": "r²SCAN", "starting_structure": "a calculated one from the Alexandria database"}, "values": {"filled_shells": {"Ag 4d": {"electrons_per_atom": 9.9, "centre_eV": -5.29, "lower_mark_eV": -6.8, "upper_mark_eV": -4.1}, "Au 5d": {"electrons_per_atom": 9.8, "centre_eV": -5.32, "lower_mark_eV": -7.3, "upper_mark_eV": -4.1}, "Zn 3d": {"electrons_per_atom": 10.0, "centre_eV": -8.0, "lower_mark_eV": -8.6, "upper_mark_eV": -7.1}}, "states_at_the_fermi_level_per_eV_per_atom": 0.18, "mean_states_per_eV_per_atom_in_ranges_from_the_fermi_level": {"−1.5 to 0 eV": 0.24, "−0.3 to 0 eV": 0.18, "0 to 0.3 eV": 0.18, "0 to 1.5 eV": 0.24}, "shares_at_the_fermi_level_percent": {"Au 5d": 6, "Ag 4d": 2, "Zn 3d": 1, "the rest": 91}, "states_at_the_fermi_level_per_eV_per_atom_of_its_element": {"Ag 4d": 0.028, "Au 5d": 0.04, "Zn 3d": 0.003}}, "ground_state": {"method": "r²SCAN", "program": "our DFT code", "energy_above_hull_meV_per_atom": 53, "magnetic_order": "none"}, "notes_on_the_results": {"notes": ["Within 1.5 eV of the Fermi level the density of states, per eV and atom and averaged over about 0.1 eV, is highest (0.35) at the upper end of that range. Within 1.5 eV of the Fermi level it is lowest (0.18) at the Fermi level.", "The rest of the states lies in shells that aren't named, such as most elements' outer s, or in no orbital, as between the atoms. At the Fermi level it is so large that the named shells are a poor description. Most metals' empty p shells aren't projected on, so their neighbours' counts and shares take in part of that weight."]}, "run_times": {"this_property": ["Our DFT code, r²SCAN single point with density of states (15 atoms, 243 k-points, 1,445-point k-mesh for the density of states): 60 s on 16 vCPUs (Intel Xeon)."]}}